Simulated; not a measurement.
{"formula": "Rb2NbBr2Cl4", "space_group": "I4/mmm", "property": "magnetic ground state among collinear orders", "method": {"name": "r²SCAN+rVV10", "program": "dft", "known_error": "On insulators without a U in our tests, it told rightly whether a magnet has a net moment or is an antiferromagnet in 124 of 135, missed measured ordered moments by 0.4 μB on average, and gave an order to 9 of 22 that really have none. Its competing phases and elements may have used any of our builds. Put on one zero, their energies agreed within 0.13 meV per atom in nine of ten, but about one magnetic run in fifty ended in another state."}, "notes": ["The moments are spins alone, and a site's is that within a sphere whose radius is about 0.4 of its atom's shortest bond. That holds only a third to three quarters of a 4d or 5d ion's spin.", "Without a U, the gap in r²SCAN+rVV10 of a compound with moments on an open d shell can be several times too narrow."], "caution": "Some of these results are doubtful; see the notes after them.", "structure": {"cell": {"a": 7.109, "c": 10.372}, "sites": [["Rb", "4d", 0, 0.5, 0.25], ["Nb", "2a", 0, 0, 0], ["Br", "4e", 0, 0, 0.2505], ["Cl", "8h", 0.2397, 0.2397, 0]], "relaxed_in": "r²SCAN+rVV10", "starting_structure": "a calculated one from the Alexandria database"}, "values": {"magnetic_order": "ferromagnetic", "kind_of_order_is_decided_in_this_method": false, "net_moment_μB_per_formula_unit": 1.0, "magnetisation_T": 0.044, "site_moments_μB": {"Nb": 0.63}, "list_of_orders_from_another_structure_or_filling": [{"order": "parallel spins", "energy_meV_per_magnetic_atom": 0}, {"order": "spins opposed in all of the Nb–Nb pairs at 7.08 Å, all at 7.14 Å and half at 7.22 Å", "energy_meV_per_magnetic_atom": 0.4}, {"order": "spins opposed in all of the Nb–Nb pairs at 7.08 Å, none at 7.14 Å and half at 7.22 Å", "energy_meV_per_magnetic_atom": 0.5}, {"order": "spins opposed in none of the Nb–Nb pairs at 7.08 Å, all at 7.14 Å and half at 7.22 Å", "energy_meV_per_magnetic_atom": 1.0}]}, "ground_state": {"method": "r²SCAN+rVV10", "program": "dft", "energy_above_hull_meV_per_atom": 0}, "notes_on_the_results": {"notes": ["By their coarse meshes of k-points, the list's energies can be several meV off.", "The runs in the list of orders had another structure, spin state or filling of the orbitals than the ground state, so their energies don't measure the coupling of its spins.", "The magnetic order is undecided, since the lowest states are too close to rank with confidence. One of them has opposed spins and no net moment, and the values are for another.", "This is the lowest state found from 12 collinear starts. The list's distances and energies, per Nb, are from rougher runs with fewer k-points, on one structure close to the final one. With the two compared states relaxed and with the full k-points, the best other state lies 0.4 meV per Nb higher. The list leaves out further states, from +2.0 up.", "Parallel spins gain 69 meV per Nb on leaving the crystal's symmetry, under which the electrons share a degenerate level's orbitals equally. That comes from filling some of those orbitals rather than others, together with the distortion, and mostly from the filling if the atoms hardly move.", "A distortion to a lower symmetry strains the crystal by up to 0.4% and shifts atoms by up to 0.01 Å, which is averaged out in the structure that is given."]}}